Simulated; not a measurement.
{"formula": "Sc3PdPtIn3", "space_group": "P-6", "property": "Bader charges", "method": {"name": "r²SCAN, with Bader's analysis of the density", "program": "our DFT code", "known_error": "In our tests on over 100 crystals, our DFT code's and VASP's mean charges of an element differed by 0.01 e in the median, and by about 0.3 e at most, in perchlorates, where our DFT code's match a calculation with all the electrons."}, "notes": ["A Bader charge is not an oxidation state: in a salt it's usually smaller, and in an alloy it also counts how the atoms share the space.", "Our own script averages the atoms' charges, and gives any maximum of the density on a bond between two like atoms of a non-metal or metalloid to those atoms.", "Electrons between the atoms, as in an electride, count as an atom's unless the density has a maximum there.", "The values leave out spin–orbit coupling."], "values": {"mean_charges_e": {"Sc": 1.57, "Pd": -1.45, "Pt": -1.89, "In": -0.46}, "mean_basin_volumes_Å3": {"Sc": 11.4, "Pd": 24.4, "Pt": 26.4, "In": 25.7}}, "structure": {"cell": {"a": 7.468, "c": 3.36}, "sites": [["Sc", "3j", 0.0897, 0.3409, 0], ["Pd", "1b", 0, 0, 0.5], ["Pt", "1d", "1/3", "2/3", 0.5], ["In", "3k", 0.4287, 0.3275, 0.5]], "relaxed_in": "r²SCAN", "starting_structure": "a calculated one from the Open Quantum Materials Database"}, "ground_state": {"method": "r²SCAN", "program": "our DFT code", "energy_above_hull_meV_per_atom": 0, "magnetic_order": "none"}, "run_times": {"this_property": ["Our DFT code, r²SCAN single point with Bader charges (8 atoms, 735 k-points): 31 s on 4 vCPUs (AMD EPYC)."]}}